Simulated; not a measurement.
{"series": "Adatoms on Co(0001) with Mg in a quarter of its top layer", "what_changes": "the adatom", "about": "These values are gathered from the members' own records, and the series may have further members that aren't given here. A pair of members is compared in the methods that have both. The methods disagree on it if two put it in opposite orders, each by more than any stated margin, and it's otherwise too close to tell if one is within that margin. Signs are counted likewise. A percentage is null where the mean size is within the margin. Agreement between methods doesn't show that they're right.", "quantities": [{"quantity": "barrier for hopping, in the easiest direction, in eV", "methods_and_checks": ["Plane-wave PAW in the DFT code. Sites and paths were searched on a learned potential that was corrected to each member's first method, and were converged in every semilocal one, while any hybrid's values are single points. A barrier for hopping is the highest saddle on the lowest route that was found from the adatom's lowest site to a copy of it, less that site's energy. On flat faces, mostly of metals, r²SCAN+rVV10's barriers have a median error of 26% against 87 measurements, which misses our mark of 20%. No strained, capped, alloyed or partly covered metal was among them."], "members": [{"member": "Co", "RPBE": 1.048, "r²SCAN+rVV10": 1.019}, {"member": "Cu", "RPBE": 0.549, "r²SCAN+rVV10": 0.641}, {"member": "Mo", "note": "Its own record lists a doubt, and the adatom is only metastable on the surface. A rearranged structure has an adsorption energy of -4.97 eV in RPBE.", "RPBE": 1.396, "r²SCAN+rVV10": 1.015}, {"member": "Ru", "RPBE": 1.216, "r²SCAN+rVV10": 1.278}], "agreement": {"margin": 0.02, "r²SCAN+rVV10 against RPBE": {"on_each_member's_sign": {"agree": 4, "disagree": 0}, "on_each_pair's_order": {"agree": 4, "disagree": 1, "too_close_to_tell": 1}, "mean_difference": -0.064, "mean_absolute_difference_as_percent_of_the_mean_size": 13.4, "mean_absolute_difference_in_changes_between_members_as_percent_of_their_mean_size": 55.7}}}, {"quantity": "barrier for exchange with a surface atom, in eV", "methods_and_checks": ["Plane-wave PAW in the DFT code. Sites and paths were searched on a learned potential that was corrected to each member's first method, and were converged in every semilocal one, while any hybrid's values are single points. In an exchange the adatom takes a surface atom's place, and that atom becomes the adatom. On flat faces, mostly of metals, r²SCAN+rVV10's barriers have a median error of 26% against 87 measurements, which misses our mark of 20%. No strained, capped, alloyed or partly covered metal was among them."], "members": [{"member": "Co", "RPBE": 1.383, "r²SCAN+rVV10": 1.41}, {"member": "Mo", "note": "Its own record lists a doubt, and the adatom is only metastable on the surface. A rearranged structure has an adsorption energy of -4.97 eV in RPBE.", "RPBE": 1.34}, {"member": "Ru", "RPBE": 1.339, "r²SCAN+rVV10": 1.449}], "agreement": {"margin": 0.02, "r²SCAN+rVV10 against RPBE": {"on_each_member's_sign": {"agree": 2, "disagree": 0}, "on_each_pair's_order": {"agree": 0, "disagree": 1}, "mean_difference": 0.0685, "mean_absolute_difference_as_percent_of_the_mean_size": 5.0, "mean_absolute_difference_in_changes_between_members_as_percent_of_their_mean_size": 188.6}}}, {"quantity": "adsorption energy, in eV", "methods_and_checks": ["Plane-wave PAW in the DFT code. Sites and paths were searched on a learned potential that was corrected to each member's first method, and were converged in every semilocal one, while any hybrid's values are single points. An adsorption energy is from the clean slab and the free atom, and is negative where the atom binds. Against 26 measured adsorption energies of metal atoms, nearly all on metals, r²SCAN+rVV10's median error is 26% (0.53 eV; always guessing the measured median gives 15%), and it binds too strongly in 21. That misses our mark of 10%."], "members": [{"member": "Co", "RPBE": -3.787, "r²SCAN+rVV10": -4.259}, {"member": "Cu", "RPBE": -2.883, "r²SCAN+rVV10": -3.637}, {"member": "Mo", "note": "Its own record lists a doubt, and the adatom is only metastable on the surface. A rearranged structure has an adsorption energy of -4.97 eV in RPBE.", "RPBE": -3.744, "r²SCAN+rVV10": -3.352}, {"member": "Ru", "RPBE": -4.791, "r²SCAN+rVV10": -5.494}], "agreement": {"margin": 0.02, "r²SCAN+rVV10 against RPBE": {"on_each_member's_sign": {"agree": 4, "disagree": 0}, "on_each_pair's_order": {"agree": 5, "disagree": 1}, "mean_difference": -0.384, "mean_absolute_difference_as_percent_of_the_mean_size": 15.3, "mean_absolute_difference_in_changes_between_members_as_percent_of_their_mean_size": 63.6}}}]}